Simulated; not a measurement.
{"formula": "CrP2O8", "space_group": "C2/c", "property": "effective masses", "method": {"name": "r²SCAN without spin–orbit coupling or phonons, as the bare bands' conductivity masses, averaged over each edge's carriers at 300 K", "program": "The DFT code and BoltzTraP2 26.3.1", "known_error": "We have no test on magnets or on bands as narrow as its electrons', whose masses depend strongly on the functional, and whose real carriers often hop as small polarons."}, "notes": ["A carrier's mass is the harmonic mean over directions.", "The distance to the next band is the least at one k-point, among the states within 0.1 eV of the edge.", "A density-of-states mass is that of one band with both spins which would hold as many carriers.", "The moments are held in their order, which a real crystal may have lost at 300 K. Another order, even of nearly the same energy, can halve or double a heavy mass.", "Values are capped at 50 mₑ. A heavier mass is only rough, and the interpolation's noise can make it far too light.", "Coordinates of k are in the reciprocal axes of the conventional cell.", "The remaining notes are on the crystal's structure and ground state.", "r²SCAN can choose the wrong magnetic order, or give one to a crystal that really has none."], "caution": "Some of these results are doubtful; see the notes after them.", "structure": {"cell": {"a": 8.979, "b": 4.853, "c": 13.502, "beta": 106.74}, "sites": [["Cr", "4a", 0, 0, 0], ["P", "8f", 0.1267, 0.4645, 0.3896], ["O", "8f", 0.0302, 0.2052, 0.39], ["O", "8f", 0.0868, 0.3114, 0.9551], ["O", "8f", 0.0854, 0.4318, 0.7707], ["O", "8f", 0.2028, 0.0998, 0.5876]], "relaxed_in": "r²SCAN", "starting_structure": "a calculated one from the Alexandria database"}, "values": {"electron_mass_mₑ": 4.3, "electron_masses_by_direction_mₑ": {"along b": 2.1, "at 8° from a": 5.4, "at 8° from the normal to the ab plane": 23}, "electron_density_of_states_mass_mₑ": 2.7, "effective_density_of_conduction_states_at_300_K_per_cm3": 1.1e+20, "conduction_bottom_at": "Γ", "distance_to_the_next_conduction_band_of_its_spin_eV": 0.0, "distance_to_the_conduction_bottom_of_the_other_spin_eV": 1.86, "hole_mass_mₑ": 1.9, "hole_masses_by_direction_mₑ": {"along b": 0.92, "along a": 2.1, "normal to the ab plane": "over 50"}, "hole_density_of_states_mass_mₑ": 4.1, "effective_density_of_valence_states_at_300_K_per_cm3": 2.1e+20, "valence_top_at": "near k = (0.79, 0.22, −0.58)", "distance_to_the_next_valence_band_of_its_spin_eV": 0.0, "distance_to_the_valence_top_of_the_other_spin_eV": 0.73}, "ground_state": {"method": "r²SCAN", "program": "dft", "energy_above_hull_meV_per_atom": 139, "magnetic_order": "ferromagnetic", "kind_of_order_is_decided_in_this_method": false}, "notes_on_the_results": {"notes": ["Holes, whose edge lies at a point near k = (0.79, 0.22, −0.58): 0.92 mₑ along b, 2.15 along a and 290 normal to the ab plane, with a harmonic mean of 1.93. Their density-of-states mass, that of one band with both spins which would hold as many carriers as all their valleys do, is 4.06 mₑ. At the edge's own wavevector, the next band of its spin lies 0.19 eV lower. Among the states within 0.1 eV of the edge, that vertical distance falls to zero. The other spin's edge lies about 0.73 eV lower.", "HSE06 puts the conduction bottom at zone-boundary point k = (1, 0, 0), so the electrons' masses may differ from these.", "HSE06 puts the valence top near k = (0.75, 0.18, −0.78), so the holes' masses may differ from these.", "The gap of these bands, 0.18 eV, is well under HSE06's, 1.91, but HSE06 can overstate the gaps of such compounds, so either may be the nearer.", "The real crystal may be a metal, without these band edges.", "The remaining notes are on the crystal's structure and ground state.", "The magnetic order is undecided, since the lowest states are too close to rank with confidence.", "Without a U, the gap in r²SCAN of a compound with moments on an open d shell can be several times too narrow."]}, "run_times": {"this_property": ["r²SCAN single point with band energies, 7 runs (22 atoms, 160 k-points, spin-polarised): from 17 s (bands at 1 k-point) to 62 s (bands at 320 k-points) on 16 vCPUs (AMD EPYC), summing to 4.5 min.", "BoltzTraP2, band interpolation and Boltzmann transport (22 atoms, 6 bands, 601 irreducible k-points): 30 s on 4 vCPUs (AMD EPYC).", "Together these used 74 vCPU-minutes."]}}